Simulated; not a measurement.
{"material": "amorphous SiO₂/largely crystalline HfO₂ with an oxide layer of 50% Dy and 50% Hg", "family": "dipole layers between amorphous silica and largely crystalline hafnia", "design": {"dopant": "Hg", "codopant": "Dy", "share": 50}, "added_cations_1e14_per_cm2": {"Dy": 3.63, "Hg": 3.63}, "method": "Learned potentials made this structure. NEP89 quenched the two films, and PET-MAD relaxed them, and then, with every mass set to 25 u, melted the middle of the stack at 5000 K, held it at 3200 K for 4.5 ps, cooled it to 1400 K in 9 ps and then to 100 K, and relaxed it. r²SCAN in our DFT code at 500 eV (PAW, Γ point, dipole correction) then relaxed it for up to 12 steps, towards 0.12 eV/Å. Atoms tagged 0 stayed where the potentials put them, and those tagged 2 moved as one body. The undoped stacks' and crystalline oxides' values were calculated beforehand in our DFT code, with the same PAW files. A threshold shift is the vacuum step of a blank, which is the same stack with a layer of HfO₂, less this stack's. The learned potential is poor for open 4f shells, so it melted Y in place of Dy, and only the DFT relaxation tells the two apart. There Dy is trivalent, with its 4f electrons held in the core, so their levels are left out of the gap.", "check_against_measurements": "This method missed its check: for six elements, differences between mean shifts were 0.32 V off, where 0.25 was allowed and predicting no change gives 0.44. That supports a large change's direction, and not its size. The other quantities are unchecked. Measured with Dy alone, in other stacks: about −0.25 V from a 1 nm cap, of which an unknown share reached the interface (Van Elshocht et al., Journal of Vacuum Science and Technology B 27, 209, 2009). No measured shift was compared for Hg.", "limits": "There is no silicon channel, gate metal or fixed charge, and the layer was put at the interface by hand. The potentials have no explicit long-range electrostatics. PET-MAD's energies favour large dipoles more than r²SCAN's do, so it probably exaggerates differences between layers. The slab's free faces can set its gap. The melt's height is fixed by an assumed volume for each oxide, which the added thickness mostly repeats.", "note": "This is one small glass. Its step scatters from glass to glass by 0.6 to 1.2 V, depending on the layer, so only the mean of many is a prediction. A state's shares are as our DFT code divides it among the atoms, and another division would give other shares.", "caution": "Some of these results are doubtful; see the notes after them.", "zero_of_the_shifts": "The blank only adds HfO₂ to HfO₂, which should shift nothing, yet its vacuum step lies 0.26 ± 0.05 V from that of the stack with no layer, for an unknown cause. So the zero of these shifts is unsure by about that much, and those from the blank were mostly more negative than the measured ones.", "r2SCAN": {"vacuum_step_hafnia_less_silica_eV": -0.944, "slab_gap_eV": 2.358, "highest_filled_state_shares": {"O": 0.44, "Si": 0.01, "Hf": 0.01, "Hg": 0.52, "Dy": 0.01}, "lowest_empty_state_shares": {"O": 0.47, "Si": 0.01, "Hf": 0.03, "Hg": 0.46, "Dy": 0.02}, "threshold_shift_V": -0.471, "largest_force_left_eV_per_angstrom": 1.261, "dopants": {"Dy": {"effective_coordination_number": 6.12, "oxygen_bond_angstrom": 2.29, "share_of_its_oxygens_on_Si": 0.26, "share_of_its_oxygens_on_Hf": 0.74}, "Hg": {"effective_coordination_number": 1.98, "oxygen_bond_angstrom": 2.157, "share_of_its_oxygens_on_Si": 0.43, "share_of_its_oxygens_on_Hf": 0.29}}, "Si_O_Si_bridges": 45, "oxygens_on_one_Si": 6, "O_O_bonds": 1}, "structure_from_the_learned_potentials": {"cell_angstrom": [10.5, 10.5, 29.0], "elements": "O O O O O Si Si O Si Si Si O Si Si O O O Si O Si Si O O Si Si Si O O O O O Si O O O O O O O O Si O O O Si O O O O O O O O Si O O O Si Si O Si Si Si O Si O Si O O O O O Hf O O O Hf O Hf O O O O O O O Hf O O O Hf Hf O O O O Hf O O O O O O Hf Hf O Hf O Hf O O Hf O O Hf Hf O O Hf O Hf O Hf O Hf O Hf O O Hf O Hf O O Hf O O O O O O O Hf Hf Hg O O O Dy O O O Hg Dy Dy Dy O Hg O Hg O O", "tags": "101011000000111100101101001100010011001110100001010111001011010010110110211222221212112212212221212111111112222111222112211211122212121221211211111111111111111111", "positions_angstrom": [[9.836, 7.382, 10.202], [6.463, 9.793, 5.203], [7.831, 7.264, 11.704], [7.145, 3.904, 5.584], [5.362, 8.566, 11.458], [9.343, 0.842, 8.989], [5.062, 9.721, 6.041], [4.737, 3.018, 6.127], [2.286, 0.317, 6.121], [1.471, 7.931, 7.39], [6.609, 5.971, 8.476], [3.157, 4.156, 7.857], [1.979, 9.215, 12.813], [9.131, 6.294, 11.176], [1.347, 8.263, 8.984], [9.151, 3.821, 18.108], [5.326, 6.929, 8.102], [5.747, 4.28, 6.319], [1.383, 10.2, 13.901], [3.699, 2.698, 7.317], [0.293, 8.677, 10.148], [2.427, 4.108, 12.883], [3.79, 0.089, 5.485], [3.978, 6.843, 13.683], [8.681, 3.822, 6.152], [6.807, 9.943, 8.47], [10.007, 10.076, 9.784], [5.516, 10.335, 13.325], [4.597, 8.189, 5.932], [6.177, 4.528, 7.87], [0.676, 4.201, 8.496], [4.086, 2.177, 10.133], [8.748, 3.639, 7.772], [8.982, 10.395, 5.264], [9.741, 5.817, 12.545], [3.212, 9.886, 12.043], [1.889, 9.407, 6.832], [8.011, 6.479, 7.756], [9.685, 2.281, 9.71], [7.688, 0.738, 8.963], [2.158, 4.026, 9.172], [4.516, 2.015, 8.536], [4.179, 5.974, 12.31], [9.978, 0.842, 7.48], [9.97, 1.032, 5.864], [5.452, 10.163, 7.58], [8.366, 7.775, 5.441], [2.464, 2.529, 9.858], [2.732, 6.909, 7.138], [0.955, 8.803, 11.623], [0.962, 0.732, 5.257], [0.668, 9.288, 16.348], [4.81, 0.852, 10.844], [5.83, 9.266, 14.56], [9.45, 2.54, 5.505], [2.49, 1.681, 6.994], [6.484, 6.23, 10.06], [7.912, 9.303, 5.782], [4.785, 10.061, 11.886], [6.885, 8.864, 9.645], [9.066, 6.73, 6.496], [6.591, 7.733, 10.761], [4.341, 6.862, 6.792], [4.889, 5.607, 5.887], [3.373, 4.634, 11.716], [9.337, 5.275, 5.814], [9.669, 3.812, 9.099], [4.445, 3.475, 11.108], [0.046, 7.358, 6.826], [2.528, 5.09, 10.346], [9.075, 4.923, 10.152], [7.828, 9.237, 7.416], [9.596, 9.373, 22.257], [1.567, 5.778, 19.855], [1.548, 2.328, 19.939], [0.209, 0.623, 21.977], [6.927, 7.622, 23.348], [5.776, 2.372, 23.787], [4.336, 2.371, 22.267], [2.968, 9.364, 23.73], [3.392, 8.714, 17.836], [0.524, 5.873, 23.793], [6.598, 0.551, 18.048], [5.776, 5.876, 23.787], [6.469, 4.24, 18.158], [9.171, 0.58, 18.102], [6.928, 4.123, 23.353], [2.967, 5.867, 23.741], [1.527, 9.388, 19.812], [0.209, 4.121, 21.98], [9.593, 2.373, 22.26], [2.627, 7.551, 19.511], [2.931, 0.621, 21.782], [5.456, 4.121, 21.971], [2.968, 2.363, 23.746], [8.844, 5.673, 16.01], [9.595, 5.873, 22.256], [2.192, 2.268, 15.64], [0.524, 2.37, 23.797], [1.286, 3.903, 17.974], [4.084, 0.805, 18.142], [9.361, 2.305, 20.17], [3.374, 6.273, 17.73], [1.033, 0.708, 15.635], [7.903, 0.535, 19.704], [4.127, 2.393, 20.144], [5.198, 9.462, 18.228], [5.458, 7.619, 21.962], [4.339, 5.869, 22.267], [2.934, 7.609, 21.781], [8.215, 2.376, 23.725], [7.825, 7.636, 19.623], [9.025, 7.868, 18.031], [4.104, 5.855, 20.147], [1.676, 7.618, 23.366], [1.674, 4.118, 23.373], [8.184, 4.123, 21.768], [1.106, 5.781, 15.934], [2.627, 4.094, 19.634], [8.184, 0.627, 21.768], [6.925, 0.623, 23.35], [9.254, 5.845, 20.03], [0.079, 9.327, 18.34], [8.215, 9.373, 23.718], [0.049, 2.326, 18.523], [6.742, 9.348, 19.814], [7.91, 4.174, 19.678], [2.932, 4.11, 21.789], [0.525, 9.37, 23.794], [4.341, 9.369, 22.259], [4.108, 9.398, 20.116], [1.676, 0.619, 23.368], [1.23, 0.721, 17.943], [0.212, 7.623, 21.972], [5.439, 2.347, 18.353], [5.776, 9.373, 23.78], [8.216, 5.876, 23.72], [6.837, 2.348, 19.838], [8.186, 7.62, 21.765], [9.306, 9.397, 20.137], [6.758, 5.911, 19.944], [5.454, 0.623, 21.965], [5.222, 5.791, 18.486], [2.721, 0.591, 19.605], [0.8, 5.324, 13.846], [3.681, 5.987, 14.996], [4.006, 3.85, 18.027], [9.761, 1.487, 15.654], [10.385, 5.758, 17.99], [5.371, 9.729, 16.018], [6.104, 7.563, 18.061], [5.244, 7.816, 14.064], [7.783, 3.07, 13.0], [2.329, 7.659, 16.245], [7.815, 0.687, 16.194], [2.728, 4.242, 16.194], [1.098, 7.56, 18.147], [7.617, 4.041, 15.94], [7.497, 9.251, 14.723], [8.201, 7.44, 15.379], [2.616, 7.86, 13.601], [6.462, 2.392, 16.284]]}, "structure_after_r2SCAN": {"cell_angstrom": [10.5, 10.5, 29.0], "elements": "O O O O O Si Si O Si Si Si O Si Si O O O Si O Si Si O O Si Si Si O O O O O Si O O O O O O O O Si O O O Si O O O O O O O O Si O O O Si Si O Si Si Si O Si O Si O O O O O Hf O O O Hf O Hf O O O O O O O Hf O O O Hf Hf O O O O Hf O O O O O O Hf Hf O Hf O Hf O O Hf O O Hf Hf O O Hf O Hf O Hf O Hf O Hf O O Hf O Hf O O Hf O O O O O O O Hf Hf Hg O O O Dy O O O Hg Dy Dy Dy O Hg O Hg O O", "tags": "101011000000111100101101001100010011001110100001010111001011010010110110211222221212112212212221212111111112222111222112211211122212121221211211111111111111111111", "positions_angstrom": [[9.4, 7.446, 9.854], [6.463, 9.793, 5.203], [7.684, 7.314, 11.711], [7.145, 3.904, 5.584], [5.031, 8.178, 11.154], [9.306, 0.876, 8.963], [5.062, 9.721, 6.041], [4.737, 3.018, 6.127], [2.286, 0.317, 6.121], [1.471, 7.931, 7.39], [6.609, 5.971, 8.476], [3.157, 4.156, 7.857], [1.796, 8.625, 12.421], [8.966, 6.382, 11.038], [1.24, 8.21, 8.972], [8.426, 3.204, 17.28], [5.326, 6.929, 8.102], [5.747, 4.28, 6.319], [1.488, 9.415, 13.785], [3.699, 2.698, 7.317], [0.026, 8.599, 9.967], [2.391, 3.654, 12.867], [3.79, 0.089, 5.485], [3.824, 6.324, 13.459], [8.681, 3.822, 6.152], [6.807, 9.943, 8.47], [9.94, 10.099, 9.738], [4.942, 9.926, 12.999], [4.597, 8.189, 5.932], [6.177, 4.528, 7.87], [0.676, 4.201, 8.496], [3.933, 1.862, 10.029], [8.748, 3.639, 7.772], [8.982, 10.395, 5.264], [9.689, 6.254, 12.492], [2.802, 9.412, 11.452], [1.889, 9.407, 6.832], [8.011, 6.479, 7.756], [9.678, 2.288, 9.706], [7.66, 0.758, 8.938], [2.128, 3.886, 9.129], [4.516, 2.015, 8.536], [4.324, 5.347, 12.251], [9.978, 0.842, 7.48], [9.97, 1.032, 5.864], [5.452, 10.163, 7.58], [8.366, 7.775, 5.441], [2.355, 2.332, 9.728], [2.732, 6.909, 7.138], [0.499, 8.439, 11.496], [0.962, 0.732, 5.257], [-0.349, 8.673, 15.577], [4.516, 0.428, 10.539], [5.525, 8.815, 14.061], [9.45, 2.54, 5.505], [2.49, 1.681, 6.994], [6.587, 6.147, 10.051], [7.912, 9.303, 5.782], [4.374, 9.641, 11.51], [6.803, 8.92, 9.698], [9.066, 6.73, 6.496], [6.494, 7.682, 10.686], [4.341, 6.862, 6.792], [4.889, 5.607, 5.887], [3.406, 4.148, 11.69], [9.337, 5.275, 5.814], [9.658, 3.816, 9.103], [4.391, 2.972, 11.143], [0.046, 7.358, 6.826], [2.532, 4.774, 10.435], [9.128, 4.919, 10.188], [7.828, 9.237, 7.416], [8.878, 8.772, 21.467], [0.873, 5.207, 18.997], [0.794, 1.73, 19.143], [-0.51, 0.022, 21.187], [6.209, 7.022, 22.558], [5.058, 1.772, 22.997], [3.618, 1.77, 21.477], [2.25, 8.764, 22.939], [2.868, 7.858, 16.826], [-0.194, 5.273, 23.003], [5.876, 0.134, 17.405], [5.058, 5.276, 22.997], [5.756, 3.655, 17.431], [8.473, 0.014, 17.341], [6.21, 3.523, 22.563], [2.248, 5.267, 22.951], [0.812, 8.853, 18.957], [-0.509, 3.521, 21.19], [8.875, 1.773, 21.47], [1.781, 6.983, 18.885], [2.212, 0.021, 20.992], [4.738, 3.52, 21.181], [2.249, 1.763, 22.956], [8.106, 5.156, 15.26], [8.876, 5.273, 21.466], [1.502, 1.719, 14.803], [-0.194, 1.77, 23.007], [0.59, 3.316, 17.146], [3.332, 0.097, 17.345], [8.625, 1.735, 19.358], [2.87, 6.451, 17.132], [0.454, 0.123, 15.086], [7.217, 0.053, 18.967], [3.378, 1.836, 19.238], [4.674, 8.921, 17.615], [4.739, 7.019, 21.172], [3.621, 5.268, 21.476], [2.216, 7.008, 20.991], [7.497, 1.776, 22.935], [7.154, 7.038, 18.865], [8.29, 7.266, 17.237], [3.356, 5.224, 19.362], [0.958, 7.018, 22.576], [0.956, 3.517, 22.583], [7.466, 3.522, 20.978], [0.523, 5.229, 15.107], [1.874, 3.518, 18.879], [7.466, 0.026, 20.978], [6.206, 0.023, 22.56], [8.537, 5.265, 19.153], [-0.76, 8.691, 17.582], [7.497, 8.773, 22.928], [-0.675, 1.777, 17.701], [6.074, 8.826, 19.09], [7.242, 3.596, 18.902], [2.213, 3.51, 20.999], [-0.193, 8.77, 23.004], [3.623, 8.769, 21.469], [3.356, 8.747, 19.253], [0.958, 0.018, 22.578], [0.571, 0.158, 17.11], [-0.506, 7.023, 21.182], [4.69, 1.84, 17.61], [5.058, 8.772, 22.99], [7.498, 5.276, 22.93], [6.075, 1.836, 19.109], [7.468, 7.02, 20.975], [8.578, 8.797, 19.339], [6.042, 5.317, 19.25], [4.736, 0.022, 21.175], [4.64, 5.257, 17.847], [1.988, 0.037, 18.855], [0.48, 4.639, 12.734], [3.319, 5.597, 14.76], [3.243, 3.63, 17.216], [9.17, 0.96, 15.004], [9.625, 5.152, 17.052], [5.168, 9.248, 15.539], [5.508, 7.024, 17.416], [5.075, 7.316, 13.698], [9.343, 2.688, 13.485], [1.289, 7.174, 15.29], [7.096, 0.237, 15.55], [2.032, 3.669, 15.301], [0.374, 6.996, 17.344], [6.796, 3.597, 15.138], [7.157, 8.955, 14.018], [7.918, 7.038, 14.468], [2.46, 7.207, 12.97], [5.699, 1.9, 15.451]]}, "notes_on_the_results": {"known_limit": "Where our DFT code holds a lanthanide's 4f shell in the core, it uses pslibrary's PAW files with an added f projector. That projector was set by agreement with VASP, so a repeat in VASP isn't wholly independent. "}, "run_times": ["melt and quench of 2 cells with the learned potential PET-MAD, 64 runs (162 atoms): 2,277 to 5,205 s each on 4 vCPUs (AMD EPYC, Intel Xeon).", "r²SCAN relaxation in our DFT code, 122 runs (162 atoms): 187 to 1,549 s each on 16 vCPUs (AMD EPYC, Intel Xeon).", "HSE06 single point in our DFT code, 3 runs (162 atoms): 560 to 1,473 s each on 16 vCPUs (AMD EPYC, Intel Xeon)."]}